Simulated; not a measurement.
{"formula": "Ge2SeS", "space_group": "Pmc2_1", "property": "point defect", "of": {"defect": "V on Ge's site", "site": ["Ge", "2b", 0.5, 0.3558, 0.2485]}, "method": {"name": "HSE06 supercell at one k-point, with the atoms held where r²SCAN+rVV10 left them after a search in PBEsol, and corrected for its size", "program": "VASP 6.6.1, with our DFT code for the band gap and the permittivities, our DFT code for the step to the valence-band top, and pydefect 0.10.1 for the correction", "known_error": "Twelve levels of V to Ni in five semiconductors, none an oxide or halide, lay 0.2 eV too near the valence band on average and up to 0.75. Any check of this hybrid's levels against measurement, here or in the notes, used r²SCAN's step from the supercell's highest filled level to the valence-band top. None was repeated with the hybrid's own step, which is used here. That step is calculated in our DFT code, and is taken to be the same in VASP."}, "notes": ["Charges from +3 to −3 were calculated, in a supercell of 48 atoms whose images lie 9.7 Å apart. There, at one mean-value k-point, away from Γ, VASP relaxed 40 defect structures with PBEsol, and then, with r²SCAN+rVV10, the best at each charge that the defect held. A relaxation stops, often at its first step in the second functional, once it is predicted to gain under 4 meV more in the first or 8 meV in the second, and that gain is counted. One that runs out of steps may have up to 50 meV left. The size correction (after Kumagai and Oba) uses a static permittivity of 17 to 22 by axis. Of two sites it is on the one that is lowest at a charge of +3, by 0.27 eV in PBEsol. Its other charges were started only there, and on another site its levels may differ.", "Only the nearest neighbours are listed, so longer bonds may be left out.", "The remaining notes are on the crystal's structure and ground state.", "The gap in r²SCAN+rVV10 is typically 20 to 30% too narrow, by our tests."], "values": {"host_band_gap_eV": 1.55, "stable_charges": [0, -2], "transition_levels": [{"charges": "0/-2", "above_valence_band_eV": 1.41, "below_conduction_band_eV": 0.14}]}, "structure": {"cell": {"a": 3.703, "b": 4.499, "c": 10.748}, "sites": [["Ge", "2a", 0, 0.1086, 0], ["Ge", "2b", 0.5, 0.3558, 0.2485], ["Se", "2a", 0, 0.2617, 0.7685], ["S", "2b", 0.5, 0.2392, 0.4682]], "relaxed_in": "r²SCAN+rVV10", "starting_structure": "a calculated one from the Materials Project"}, "ground_state": {"method": "r²SCAN+rVV10", "program": "our DFT code", "energy_above_hull_meV_per_atom": 31, "magnetic_order": "none"}, "notes_on_the_results": {"notes": ["VASP then ran HSE06 on six of the defect's structures and on the perfect cell, with the atoms held. Those are the states that were stable in r²SCAN or might become so, and the hybrid hasn't tested any other charge. The valence-band top is the perfect cell's highest level, moved by HSE06's own step from its k-point to the true top, and the gap of 1.6 eV is HSE06's by our DFT code. The step from the perfect cell's highest filled level to the valence-band top is 0.27 eV, by two HSE06 runs in our DFT code on r²SCAN+rVV10's structures: the perfect supercell at its one k-point, and the crystal's own cell on a k-mesh. Having only one k-point shifts that level, usually downwards through the exact exchange, and counting the step from it cancels that error.", "As the Fermi level rises through the gap, the defect's charge goes from 0 to −2. (0/−2) lies 1.41 eV above the valence-band top and 0.14 eV below the conduction-band bottom. It takes more than one electron at once (negative U), and there the charge −1 lies 0.16 eV higher. No positive state was found to be stable in the gap (though the crossing (+1/0) lies only 0.02 eV inside the valence band).", "Counting from the valence-band top, the study from r²SCAN+rVV10's energies, in the same gap, has (+1/0) at 0.15 eV; (0/−2) at 1.31 eV.", "At a charge of 0, with three unpaired electrons and 92% of the atoms' spin on one V, it has 1 S at 2.39 Å and 4 Se at 2.60 to 2.89 Å, where Ge had 1 S at 2.42 Å and 2 Se at 2.54 Å, and lies 0.4 Å off the site. At a charge of −2, with three unpaired electrons and 86% of the atoms' spin on one V, it has 2 Se at 2.54 Å, 2 Ge at 2.57 to 2.70 Å and 2 S at 2.60 to 2.62 Å, where Ge had 1 S at 2.42 Å and 2 Se at 2.54 Å, and lies 0.9 Å off the site.", "In HSE06 some of the charge is in a band at a charge of +2, so that state is left out.", "At a charge of −3 at least one starting structure didn't settle, or rearranged the whole cell, and is left out. Where V has a partly filled d or f shell, its levels are less sure, since its structures and spins are r²SCAN's, and a hybrid too can misplace such a shell. That near the conduction-band bottom, and at so high a charge, (0/−2) may not lie in the gap at all, given the error of the correction for the cell's size."]}, "run_times": {"this_property": ["Our DFT code, r²SCAN single point, 2 runs (8 atoms): 10 s (60 k-points) and 10 s (210 k-points) on 4 vCPUs (Intel Xeon 6975P-C).", "Our DFT code, r²SCAN single point with band energies, 5 runs (8 atoms): from 6 s (60 k-points, bands at 10 k-points) to 17 s (60 k-points, bands at 84 k-points) on 4 vCPUs, summing to 50 s.", "Our DFT code, HSE06 single point with band energies (8 atoms, 96 k-points, bands at 4 k-points): 69 s on 16 vCPUs (AMD EPYC).", "Our DFT code, r²SCAN DFPT Γ-point phonons, permittivity and Born charges with their ground state (8 atoms, 120 k-points, 360-point k-mesh for the density and further k-points of its own for the field's response): 1.8 min on 16 vCPUs (AMD EPYC).", "pydefect, finite-size charge corrections, 49 runs: 2 to 4 s each on 4 vCPUs, summing to 2.1 min.", "Our DFT code, HSE06 single point of the perfect supercell for the step to the valence-band top (48 atoms, 1 k-point): 8 s on 16 vCPUs (Intel Xeon).", "Our DFT code, HSE06 single point with band edges for the step to the valence-band top (8 atoms, 126 k-points): 11 s on 16 vCPUs (Intel Xeon).", "Its runs, timed or not, include those on the perfect crystal, and the semilocal search for the defect's structures."]}}